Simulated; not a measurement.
{"stack_from_the_bottom_up": "Cu(111) | 7 atomic planes of Ta-terminated rock-salt TaN(111) | 4 atomic planes of Ru(0001) | Cu(111)", "subject": "The electrical resistance and the adhesion of a thin crystalline layer between two conductors, as at the floor of a via in a chip's wiring.", "series": ["Liners between two crystals of Cu(111) (what changes is the liner, which is one sheet, a film of about 1 nm, or a few such films)"], "method": {"structure": "Plane-wave PAW r²SCAN in our DFT code, at 0 K, with a smooth cutoff centred on 510 eV and no spin–orbit coupling. The slab has 241 atoms and 74 Å², with vacuum beyond it and a dipole correction. Its crystals share one plane lattice, at which each bulk was relaxed along the normal. Each lead's outer planes keep that bulk's spacing, and the upper ones move as one block. The rest was relaxed with 12 k-points in the plane and 0.2 eV of Gaussian smearing, without spin.", "search": "The learned potentials PET-MAD-XS and PET-MAD proposed forms, in 1,215 relaxations and short anneals. Those varied each crystal's translation and twin, and the number of each lead's atoms at its face (by whole formula units), which come from or go to its bulk. The first, independent searches ended 0.01 and 0.02 J/m² over PET-MAD's lowest, and others went on from their forms, so a lower one may well exist. r²SCAN relaxed 7 forms, and the lowest that kept both leads' crystals whole is given. The faces, their terminations and orientation, and the repeat were chosen, and not searched. The interfaces were kept sharp, so mixing and reaction weren't tried. A separate search, which let N move, follows the structure.", "resistance": "Landauer transmission at zero bias between two semi-infinite perfect crystals, from plane-wave PAW DFT in our DFT code, in r²SCAN, PBEsol and LAK (the meta-GGA of Lebeda, Aschebrock and Kümmel), all on one structure. The junction's potential comes from a slab of 371 atoms, with about 15 Å or more of each crystal, k-points that span 38 Å or more, a Gaussian smearing of 0.1 eV and no search for lower electronic states. Each crystal's potential comes from a bulk run of its own. The plane waves fade out smoothly around 510 eV in r²SCAN, 480 eV in PBEsol and 570 eV in LAK. The conductance per area, G, is averaged over the electrons' energies at 300 K, with the atoms at rest, and is summed over 74 inequivalent k-points in r²SCAN, on a fixed mesh of 12×12. With G₁ and G₂ the perfect crystals' ballistic conductances, the specific resistance is 1/G − (1/G₁ + 1/G₂)/2, a formula that takes the arriving electrons' directions to be randomised. 1 fΩ m² is 10⁻¹⁵ Ω m².", "adhesion": "The work of adhesion parts two materials. A bare lead is left with a perfect, pure face, for which any atoms come from or go to its bulk, and a film stays on its other side. Each half keeps the stack's plane lattice, and was shaken and relaxed by r²SCAN, with no search for reconstructions. The energies are single points with 24 k-points and 0.15 eV of smearing, extrapolated to none, each with a search for lower electronic states, which tries other magnetic orders in r²SCAN only. PBEsol and RPBE use r²SCAN's structures, scaled evenly to their own mean volume of the two leads."}, "checks_and_errors": {"resistance": "This method missed its lab check. On sharp joins of 27 pairs of elemental metals, the main method differed from the resistances measured in cold, mostly sputtered multilayers by a factor of 1.8 on average, with 16 too high, and several off by over threefold. A magnet counted by a quarter of the sum of its two spins' resistances. Without the 4 pairs that mix most in those samples the mean factor was 1.6. Where two pairs' measurements differ by over 75%, it ordered them rightly 83% of the time. Through a layer of h-BN it was many orders of magnitude under the one measurement, whose transferred sheet may not have been in clean contact. We found no usable measurement for a conducting liner, a residue or a compound's join. As a second code, SIESTA with TBtrans repeated 88 of our smaller junctions in PBEsol, on the same structures and by the same formula. Of those, 53 had a liner or residue, and 81 were drawn at random. It gave no result on 2 more. It hadn't finished 2 more. Our DFT code's whole resistance differed from SIESTA's by a median 1.9%, and by at most 17%.", "adhesion": "Works of adhesion missed our lab check, on 12 similar pairs, nearly all with Cu. Clean cells at 0 K differed from the measurements, most of which were made hot, by 99% of their size on average (10 too high).", "our_tests_of_these_stacks": "In 12 stacks, longer leads with refined k-points moved the resistance by under 4%, but by 9% through graphene. In eight, denser k-points moved the work by under 1%. Relaxing 4 Å more of each lead moved the work by up to 3%, and the resistance by up to 4% in six joins and by 5, 9 and 21% through three crystalline films. In 11 such stacks drawn at random, a search of twice the effort from another seed found a form over 0.01 J/m² lower once, by 0.08 J/m². The match matters more: Mo(001) | TiN(001) | Mo(001) had about three times the resistance and twice the adhesion with Mo[100] along TiN[110], atom for atom, as with their cube axes aligned, at 8:9 cells.", "limits": "The film has no vacancies or grain boundaries, and its atoms are at rest, so it lacks a real film's own resistivity, and its resistance needn't rise with its thickness. A real liner is often amorphous, off its formula or oxidised. A small repeat has no widely spaced misfit dislocations, and fixes the crystals' orientation and strain. The given work keeps TaN's Ta face ideal, both in the stack and bare, though the bare face is only a local minimum. "}, "layers_in_r²SCAN": {"lower Cu": {"crystal": "fcc", "surface_cells": 13, "principal_strains_in_the_plane_percent": [1.2, 1.2], "strain_along_the_normal_percent": -0.8}, "TaN (film 1)": {"crystal": "rock salt", "surface_cells": 9, "principal_strains_in_the_plane_percent": [-1.1, -1.1], "height_from_its_lowest_atom_to_its_highest_A": 7.9, "mean_and_largest_distance_of_an_atom_from_its_crystal's_site_A": [0.15, 0.26], "least_angle_between_its_closest_rows_of_metal_atoms_and_those_of_the_crystal_below_deg": 14}, "Ru (film 2)": {"crystal": "hcp", "surface_cells": 12, "principal_strains_in_the_plane_percent": [-1.6, -1.6], "height_from_its_lowest_atom_to_its_highest_A": 6.44, "mean_and_largest_distance_of_an_atom_from_its_crystal's_site_A": [0.05, 0.12], "least_angle_between_its_closest_rows_of_metal_atoms_and_those_of_the_crystal_below_deg": 30}, "upper Cu": {"crystal": "fcc", "surface_cells": 13, "principal_strains_in_the_plane_percent": [1.2, 1.2], "strain_along_the_normal_percent": -0.8, "least_angle_between_its_closest_rows_of_metal_atoms_and_those_of_the_crystal_below_deg": 16, "orientation": "the lower lead's"}, "atoms_added_to_the_lower_and_the_upper_lead's_perfect_face": [0, 0]}, "resistance": {"by_method": {"r²SCAN": {"specific_resistance_fOhm_m2": 2.66, "conductance_per_fOhm_m2": 0.2809, "perfect_crystal's_ballistic_conductance_per_fOhm_m2": 1.11, "percent_of_channels_reflected": 74.7, "change_in_the_resistance_on_every_other_k_point_percent": -0.8}, "PBEsol": {"specific_resistance_fOhm_m2": 2.63, "conductance_per_fOhm_m2": 0.2835, "perfect_crystal's_ballistic_conductance_per_fOhm_m2": 1.11, "percent_of_channels_reflected": 74.5, "change_in_the_resistance_on_every_other_k_point_percent": -0.6}, "LAK": {"specific_resistance_fOhm_m2": 2.67, "conductance_per_fOhm_m2": 0.2803, "perfect_crystal's_ballistic_conductance_per_fOhm_m2": 1.11, "percent_of_channels_reflected": 74.8, "change_in_the_resistance_on_every_other_k_point_percent": -1.1}}, "range_across_methods_as_percent_of_their_mean": 1.6, "what_it_adds_to_a_via_of_10_by_10_nm_in_r²SCAN_ohm": 26.6}, "adhesion": {"lower Cu | TaN (film 1)": {"work_of_adhesion_J_m2": {"r²SCAN": 4.03, "PBEsol": 4.25, "RPBE": 3.24}, "work_functions_of_the_parted_faces_in_r²SCAN_eV": {"lower half": 4.8, "upper half": 5.01}}, "TaN (film 1) | Ru (film 2)": {"work_of_adhesion_J_m2": {"r²SCAN": 5.94, "PBEsol": 6.08, "RPBE": 5.12}, "work_functions_of_the_parted_faces_in_r²SCAN_eV": {"lower half": 4.99, "upper half": 5.06}}, "Ru (film 2) | upper Cu": {"work_of_adhesion_J_m2": {"r²SCAN": 3.31, "PBEsol": 3.54, "RPBE": 2.55}, "work_functions_of_the_parted_faces_in_r²SCAN_eV": {"lower half": 5.09, "upper half": 4.8}}}, "other_low_forms": [{"r²SCAN_energy_over_the_given_form_J_m2": 0.016, "r²SCAN_specific_resistance_fOhm_m2": 2.68}], "bonds_and_charges_in_r²SCAN": {"lower Cu | TaN (film 1)": {"spacing_of_the_two_first_layers_A": 2.2, "their_ranges_of_heights_A": [0.45, 0.2], "pairs_of_the_two_materials": {"Cu-N": {"shortest_A": 3.46}, "Cu-Ta": {"shortest_A": 2.47, "within_3.32_A": {"per_nm2": 50.2, "mean_A": 2.83}}}, "atoms_at_the_interface": {"lower Cu": {"Cu": {"atoms": 13, "mean_bader_charge_e": -0.24}}, "TaN (film 1)": {"Ta": {"atoms": 9, "mean_bader_charge_e": 1.24}}}}, "TaN (film 1) | Ru (film 2)": {"spacing_of_the_two_first_layers_A": 2.22, "their_ranges_of_heights_A": [0.03, 0.03], "pairs_of_the_two_materials": {"N-Ru": {"shortest_A": 3.68}, "Ta-Ru": {"shortest_A": 2.44, "within_3.48_A": {"per_nm2": 48.9, "mean_A": 2.9}}}, "atoms_at_the_interface": {"TaN (film 1)": {"Ta": {"atoms": 9, "mean_bader_charge_e": 1.37}}, "Ru (film 2)": {"Ru": {"atoms": 12, "mean_bader_charge_e": -0.36}}}}, "Ru (film 2) | upper Cu": {"spacing_of_the_two_first_layers_A": 2.28, "their_ranges_of_heights_A": [0.04, 0.17], "pairs_of_the_two_materials": {"Ru-Cu": {"shortest_A": 2.46, "within_3.32_A": {"per_nm2": 54.3, "mean_A": 2.83}}}, "atoms_at_the_interface": {"Ru (film 2)": {"Ru": {"atoms": 12, "mean_bader_charge_e": -0.05}}, "upper Cu": {"Cu": {"atoms": 13, "mean_bader_charge_e": 0.01}}}}, "the leads' deeper relaxed planes": {"lower Cu": {"Cu": {"atoms": 26, "mean_bader_charge_e": 0.0}}, "upper Cu": {"Cu": {"atoms": 26, "mean_bader_charge_e": 0.0}}}, "net_bader_charge_e_per_nm2": {"lower Cu": -4.4, "TaN (film 1)": 10.2, "Ru (film 2)": -6.1, "upper Cu": 0.3}}, "notes": ["These values are for the TaN's ideal Ta face. The lowest form that we found with N moved out from beneath such a face (2 N at the lower face, where each plane has 9 sites) is 0.28 J/m² lower in r²SCAN (7% of that interface's work). Its resistance in fΩ m² is 3.21 in r²SCAN, 3.08 in PBEsol and 3.27 in LAK. Parting that form where it has such N takes 3.08 J/m² in r²SCAN, counted to bare TaN that keeps the moved N, and not to the ideal bare face, which mostly lies higher."], "structure": {"about": "The relaxed slab. Its first 26 atoms and its next 26 are perfect crystal, which the lower and the upper lead continue.", "cell_A": [[9.2216, 0.0, 0.0], [-4.6108, 7.9861, 0.0], [0.0, 0.0, 51.0]], "atoms_A": [["Cu", 4.965, 4.095, 8.548], ["Cu", 4.256, 6.553, 8.548], ["Cu", 8.158, 1.024, 8.548], ["Cu", -1.773, 3.481, 8.548], ["Cu", -2.483, 5.938, 8.548], ["Cu", 1.419, 0.41, 8.548], ["Cu", 0.709, 2.867, 8.548], ["Cu", 0.0, 5.324, 8.548], ["Cu", -0.709, 7.781, 8.548], ["Cu", 3.192, 2.252, 8.548], ["Cu", 2.483, 4.71, 8.548], ["Cu", 1.773, 7.167, 8.548], ["Cu", 5.675, 1.638, 8.548], ["Cu", 3.901, 5.119, 6.5], ["Cu", 3.192, 7.577, 6.5], ["Cu", 7.094, 2.048, 6.5], ["Cu", 6.384, 4.505, 6.5], ["Cu", -3.547, 6.962, 6.5], ["Cu", 0.355, 1.433, 6.5], ["Cu", -0.355, 3.891, 6.5], ["Cu", -1.064, 6.348, 6.5], ["Cu", 2.837, 0.819, 6.5], ["Cu", 2.128, 3.276, 6.5], ["Cu", 1.419, 5.734, 6.5], ["Cu", 5.32, 0.205, 6.5], ["Cu", 4.611, 2.662, 6.5], ["Cu", 3.717, 2.24, 41.746], ["Cu", 3.007, 4.697, 41.746], ["Cu", 2.298, 7.154, 41.746], ["Cu", 6.199, 1.626, 41.746], ["Cu", 5.49, 4.083, 41.746], ["Cu", 4.781, 6.54, 41.746], ["Cu", -0.539, 1.011, 41.746], ["Cu", -1.249, 3.468, 41.746], ["Cu", -1.958, 5.926, 41.746], ["Cu", 1.943, 0.397, 41.746], ["Cu", 1.234, 2.854, 41.746], ["Cu", 0.525, 5.311, 41.746], ["Cu", -0.185, 7.769, 41.746], ["Cu", 4.781, 1.216, 43.793], ["Cu", 4.071, 3.673, 43.793], ["Cu", 3.362, 6.13, 43.793], ["Cu", 7.263, 0.602, 43.793], ["Cu", 6.554, 3.059, 43.793], ["Cu", 5.845, 5.516, 43.793], ["Cu", -4.086, 7.973, 43.793], ["Cu", -0.185, 2.445, 43.793], ["Cu", -0.894, 4.902, 43.793], ["Cu", -1.603, 7.359, 43.793], ["Cu", 2.298, 1.83, 43.793], ["Cu", 1.589, 4.288, 43.793], ["Cu", 0.879, 6.745, 43.793], ["Cu", 8.594, 0.999, 14.78], ["Cu", -1.732, 3.286, 14.793], ["Cu", -2.739, 5.543, 14.786], ["Cu", 1.656, -0.005, 14.714], ["Cu", 0.82, 3.006, 14.788], ["Cu", -0.216, 5.348, 14.788], ["Cu", -0.526, 7.731, 14.784], ["Cu", 3.04, 2.106, 14.792], ["Cu", 2.251, 5.114, 14.773], ["Cu", 1.987, 7.589, 14.733], ["Cu", 5.584, 1.827, 14.79], ["Cu", 4.467, 4.088, 14.718], ["Cu", 4.248, 6.553, 14.342], ["Cu", 7.115, 1.991, 12.703], ["Cu", 6.327, 4.402, 12.662], ["Cu", -3.513, 6.918, 12.518], ["Cu", 0.451, 1.435, 12.664], ["Cu", -0.37, 3.883, 12.701], ["Cu", -1.138, 6.338, 12.7], ["Cu", 2.862, 0.8, 12.656], ["Cu", 2.142, 3.329, 12.701], ["Cu", 1.34, 5.817, 12.658], ["Cu", 5.306, 0.238, 12.657], ["Cu", 4.567, 2.638, 12.654], ["Cu", 3.832, 5.099, 12.519], ["Cu", 3.187, 7.628, 12.522], ["Cu", 6.029, 3.044, 10.603], ["Cu", 5.319, 5.499, 10.559], ["Cu", 0.008, 0.009, 10.56], ["Cu", -0.71, 2.45, 10.625], ["Cu", -1.429, 4.902, 10.624], ["Cu", -2.113, 7.378, 10.569], ["Cu", 1.779, 1.853, 10.603], ["Cu", 1.051, 4.299, 10.625], ["Cu", 0.326, 6.758, 10.602], ["Cu", 4.249, 1.224, 10.585], ["Cu", 3.537, 3.657, 10.569], ["Cu", 2.806, 6.143, 10.558], ["Cu", 6.712, 0.622, 10.569], ["Ta", 7.27, 1.264, 17.006], ["Ta", 4.227, 1.205, 16.963], ["Ta", 1.126, 1.251, 16.897], ["Ta", -0.379, 3.872, 16.949], ["Ta", 5.814, 3.87, 16.902], ["Ta", 2.682, 3.848, 16.99], ["Ta", 1.13, 6.479, 16.899], ["Ta", -1.884, 6.575, 16.998], ["Ta", 4.219, 6.532, 16.808], ["N", 7.308, 3.166, 18.307], ["N", 4.286, 2.96, 18.202], ["N", 1.109, 2.933, 18.232], ["N", -0.344, 5.589, 18.243], ["N", 5.707, 5.619, 18.16], ["N", 2.714, 5.812, 18.243], ["N", 5.743, 0.241, 18.178], ["N", 2.657, 0.496, 18.278], ["N", 8.886, 0.241, 18.177], ["Ta", -0.457, 2.04, 19.435], ["Ta", 5.845, 2.052, 19.432], ["Ta", 2.696, 2.318, 19.602], ["Ta", 1.257, 4.725, 19.444], ["Ta", -1.945, 4.976, 19.6], ["Ta", 4.165, 4.737, 19.443], ["Ta", 2.696, 7.629, 19.576], ["Ta", -0.45, 7.403, 19.427], ["Ta", -3.366, 7.361, 19.455], ["N", -0.356, 3.895, 20.686], ["N", 5.732, 3.871, 20.709], ["N", 2.708, 4.196, 20.927], ["N", 1.118, 6.553, 20.703], ["N", -1.874, 6.862, 20.93], ["N", 4.245, 6.553, 20.702], ["N", 7.31, 1.536, 20.916], ["N", 4.265, 1.228, 20.699], ["N", 1.129, 1.229, 20.708], ["Ta", 1.234, 3.078, 22.009], ["Ta", -1.918, 3.344, 22.152], ["Ta", 4.145, 3.062, 22.011], ["Ta", 2.691, 6.006, 22.158], ["Ta", -0.454, 5.714, 22.029], ["Ta", 5.852, 5.742, 21.986], ["Ta", 8.757, 0.398, 22.008], ["Ta", 5.863, 0.404, 22.005], ["Ta", 2.695, 0.681, 22.157], ["N", 1.158, 4.951, 23.327], ["N", -1.929, 5.034, 23.531], ["N", 4.247, 4.94, 23.225], ["N", 2.7, 7.692, 23.54], ["N", -0.365, 7.602, 23.229], ["N", -3.456, 7.613, 23.317], ["N", -0.368, 2.272, 23.225], ["N", 5.766, 2.288, 23.319], ["N", 2.692, 2.373, 23.534], ["Ta", 2.735, 4.156, 24.676], ["Ta", -0.37, 4.051, 24.689], ["Ta", 5.717, 4.116, 24.703], ["Ta", 4.248, 6.71, 24.698], ["Ta", 1.107, 6.782, 24.701], ["Ta", -1.877, 6.817, 24.674], ["Ta", 1.108, 1.455, 24.698], ["Ta", 7.347, 1.493, 24.673], ["Ta", 4.243, 1.389, 24.693], ["Ru", 4.231, 2.444, 26.904], ["Ru", 6.467, 0.937, 26.911], ["Ru", 4.232, 7.768, 26.908], ["Ru", -2.756, 6.261, 26.912], ["Ru", -0.381, 5.107, 26.903], ["Ru", 1.854, 3.601, 26.916], ["Ru", 2.052, 0.966, 26.893], ["Ru", -0.369, 7.665, 26.909], ["Ru", 2.051, 6.29, 26.897], ["Ru", 4.241, 5.001, 26.92], ["Ru", 6.662, 3.627, 26.896], ["Ru", -0.369, 2.34, 26.909], ["Ru", 2.704, 2.344, 29.089], ["Ru", 4.992, 1.025, 29.104], ["Ru", 2.71, 7.669, 29.091], ["Ru", 4.992, 6.346, 29.112], ["Ru", -1.906, 5.001, 29.094], ["Ru", 0.379, 3.687, 29.116], ["Ru", 0.43, 1.019, 29.116], ["Ru", -1.91, 7.633, 29.104], ["Ru", 0.429, 6.343, 29.111], ["Ru", 2.701, 4.977, 29.112], ["Ru", 5.036, 3.681, 29.116], ["Ru", 7.314, 2.313, 29.116], ["Ru", 4.233, 2.341, 31.218], ["Ru", 6.538, 1.008, 31.231], ["Ru", 4.25, 7.671, 31.241], ["Ru", -2.673, 6.324, 31.235], ["Ru", -0.37, 5.016, 31.235], ["Ru", 1.925, 3.669, 31.241], ["Ru", 1.952, 1.001, 31.22], ["Ru", -0.367, 7.667, 31.197], ["Ru", 1.943, 6.345, 31.23], ["Ru", 4.236, 4.998, 31.231], ["Ru", 6.549, 3.663, 31.239], ["Ru", -0.366, 2.339, 31.224], ["Ru", 2.67, 2.338, 33.326], ["Ru", 5.001, 1.019, 33.316], ["Ru", 2.739, 7.707, 33.32], ["Ru", 5.031, 6.3, 33.298], ["Ru", -1.903, 4.964, 33.333], ["Ru", 0.383, 3.679, 33.328], ["Ru", 0.426, 1.008, 33.321], ["Ru", -1.881, 7.64, 33.317], ["Ru", 0.409, 6.362, 33.32], ["Ru", 2.677, 5.031, 33.301], ["Ru", 4.965, 3.653, 33.311], ["Ru", 7.327, 2.342, 33.327], ["Cu", 0.554, 5.208, 35.577], ["Cu", -0.198, 7.754, 35.546], ["Cu", 3.848, 2.242, 35.57], ["Cu", 3.137, 4.608, 35.689], ["Cu", 2.213, 7.007, 35.64], ["Cu", 6.207, 1.613, 35.566], ["Cu", 5.63, 4.206, 35.639], ["Cu", 4.696, 6.629, 35.715], ["Cu", 8.561, 1.022, 35.588], ["Cu", -1.212, 3.507, 35.55], ["Cu", -1.977, 6.072, 35.594], ["Cu", 1.878, 0.473, 35.574], ["Cu", 1.286, 2.818, 35.571], ["Cu", 1.595, 4.279, 37.655], ["Cu", 0.839, 6.72, 37.659], ["Cu", 4.804, 1.197, 37.642], ["Cu", 4.136, 3.654, 37.69], ["Cu", 3.347, 6.115, 37.713], ["Cu", 7.254, 0.571, 37.649], ["Cu", 6.588, 3.04, 37.637], ["Cu", 5.854, 5.555, 37.689], ["Cu", 0.526, 0.04, 37.68], ["Cu", -0.172, 2.457, 37.621], ["Cu", -0.915, 4.913, 37.623], ["Cu", -1.612, 7.401, 37.65], ["Cu", 2.337, 1.857, 37.637], ["Cu", 2.664, 3.276, 39.705], ["Cu", 1.931, 5.724, 39.716], ["Cu", 5.847, 0.186, 39.703], ["Cu", 5.157, 2.639, 39.71], ["Cu", 4.434, 5.109, 39.722], ["Cu", 3.724, 7.572, 39.714], ["Cu", 7.632, 2.031, 39.693], ["Cu", -2.311, 4.489, 39.7], ["Cu", -3.019, 6.969, 39.714], ["Cu", 0.894, 1.447, 39.702], ["Cu", 0.165, 3.889, 39.692], ["Cu", -0.555, 6.34, 39.701], ["Cu", 3.371, 0.82, 39.702]]}, "forms_with_N_moved_into_an_interface": {"method": "A separate search moved N from the plane just beneath either Ta face into the interface, and left vacancies. An N counts as moved if it ends beyond the outer Ta plane's mean height. In 225 relaxations, the learned potentials PET-MAD-XS and PET-MAD varied how many moved, their places and the crystals' translation. r²SCAN relaxed their lowest form for 3 counts of moved N. The share between the two faces is the potentials' choice, and an energy covers both. N wasn't taken from deeper planes or dissolved in a neighbour, so a lower form may well exist, and no barrier was calculated. The single points, transmissions and partings are made as for the given form, and the last two only where this one is lower.", "r²SCAN_energy_over_the_lowest_ideal_form_on_the_relaxations'_k_points_J_m2": {"1 N at the lower face and 0 at the upper": -0.13, "2 N at the lower face and 0 at the upper": -0.28, "2 N at the lower face and 1 at the upper": -0.25}, "the_lowest": {"form": "At lower Cu | TaN (film 1), 2 N, for a plane's 9, lie 1.0 Å beyond the mean height of the TaN's outer Ta plane, and 2.0 to 2.1 Å from the nearest atom (Cu) of the other material.", "single_point_energy_over_the_given_form_J_m2": {"r²SCAN": -0.28, "PBEsol": -0.14, "RPBE": -0.22}, "specific_resistance_fOhm_m2": {"r²SCAN": 3.21, "PBEsol": 3.08, "LAK": 3.27}, "work_of_adhesion_with_the_moved_N_left_on_the_TaN_J_m2": {"lower Cu | TaN (film 1)": {"r²SCAN": 3.08, "PBEsol": 3.29, "RPBE": 2.3}}, "notes": ["Its work is counted to a bare face that keeps that N, whereas the given form's is counted to the ideal one. So it can be the smaller though this stack is lower, and a cut that takes the N from the TaN wasn't tried.", "The TaN's distortion and the other material's face can change too, so the changes in energy and resistance needn't be the moved N's alone."], "structure": {"about": "The relaxed slab. Its first 26 atoms and its next 26 are perfect crystal, which the lower and the upper lead continue.", "cell_A": [[9.2216, 0.0, 0.0], [-4.6108, 7.9861, 0.0], [0.0, 0.0, 51.0]], "atoms_A": [["Cu", 4.965, 4.095, 8.548], ["Cu", 4.256, 6.553, 8.548], ["Cu", 8.158, 1.024, 8.548], ["Cu", -1.773, 3.481, 8.548], ["Cu", -2.483, 5.938, 8.548], ["Cu", 1.419, 0.41, 8.548], ["Cu", 0.709, 2.867, 8.548], ["Cu", 0.0, 5.324, 8.548], ["Cu", -0.709, 7.781, 8.548], ["Cu", 3.192, 2.252, 8.548], ["Cu", 2.483, 4.71, 8.548], ["Cu", 1.773, 7.167, 8.548], ["Cu", 5.675, 1.638, 8.548], ["Cu", 3.901, 5.119, 6.5], ["Cu", 3.192, 7.577, 6.5], ["Cu", 7.094, 2.048, 6.5], ["Cu", 6.384, 4.505, 6.5], ["Cu", -3.547, 6.962, 6.5], ["Cu", 0.355, 1.433, 6.5], ["Cu", -0.355, 3.891, 6.5], ["Cu", -1.064, 6.348, 6.5], ["Cu", 2.837, 0.819, 6.5], ["Cu", 2.128, 3.276, 6.5], ["Cu", 1.419, 5.734, 6.5], ["Cu", 5.32, 0.205, 6.5], ["Cu", 4.611, 2.662, 6.5], ["Cu", 1.748, 4.512, 41.813], ["Cu", 1.039, 6.969, 41.813], ["Cu", 4.94, 1.44, 41.813], ["Cu", 4.231, 3.897, 41.813], ["Cu", 3.522, 6.355, 41.813], ["Cu", 7.423, 0.826, 41.813], ["Cu", 6.714, 3.283, 41.813], ["Cu", -3.217, 5.74, 41.813], ["Cu", 0.684, 0.211, 41.813], ["Cu", -0.025, 2.669, 41.813], ["Cu", -0.735, 5.126, 41.813], ["Cu", -1.444, 7.583, 41.813], ["Cu", 2.458, 2.054, 41.813], ["Cu", 2.812, 3.488, 43.861], ["Cu", 2.103, 5.945, 43.861], ["Cu", 6.004, 0.416, 43.861], ["Cu", 5.295, 2.873, 43.861], ["Cu", 4.586, 5.331, 43.861], ["Cu", 3.876, 7.788, 43.861], ["Cu", 7.778, 2.259, 43.861], ["Cu", -2.153, 4.716, 43.861], ["Cu", -2.863, 7.174, 43.861], ["Cu", 1.039, 1.645, 43.861], ["Cu", 0.33, 4.102, 43.861], ["Cu", -0.38, 6.559, 43.861], ["Cu", 3.522, 1.03, 43.861], ["Cu", 8.313, 1.023, 14.819], ["Cu", -1.921, 3.321, 14.746], ["Cu", -2.453, 5.767, 14.533], ["Cu", 1.6, 0.357, 14.747], ["Cu", 0.698, 2.863, 14.87], ["Cu", -0.089, 5.173, 14.819], ["Cu", -0.724, 7.563, 14.734], ["Cu", 3.09, 2.376, 14.819], ["Cu", 2.41, 4.895, 14.751], ["Cu", 1.945, 7.267, 14.73], ["Cu", 5.48, 1.735, 14.726], ["Cu", 4.79, 4.126, 14.522], ["Cu", 4.356, 6.658, 14.525], ["Cu", 7.071, 1.989, 12.673], ["Cu", 6.349, 4.437, 12.557], ["Cu", -3.489, 6.962, 12.559], ["Cu", 0.399, 1.419, 12.709], ["Cu", -0.395, 3.844, 12.71], ["Cu", -1.052, 6.316, 12.614], ["Cu", 2.882, 0.825, 12.676], ["Cu", 2.104, 3.322, 12.711], ["Cu", 1.372, 5.768, 12.675], ["Cu", 5.311, 0.199, 12.663], ["Cu", 4.569, 2.647, 12.607], ["Cu", 3.852, 5.167, 12.554], ["Cu", 3.194, 7.602, 12.609], ["Cu", 6.024, 3.042, 10.566], ["Cu", 5.315, 5.522, 10.555], ["Cu", 0.0, 0.006, 10.585], ["Cu", -0.712, 2.442, 10.628], ["Cu", -1.415, 4.898, 10.585], ["Cu", -2.115, 7.375, 10.567], ["Cu", 1.774, 1.843, 10.629], ["Cu", 1.051, 4.296, 10.629], ["Cu", 0.351, 6.757, 10.585], ["Cu", 4.254, 1.217, 10.584], ["Cu", 3.527, 3.677, 10.583], ["Cu", 2.813, 6.149, 10.565], ["Cu", 6.728, 0.606, 10.583], ["Ta", 5.339, 3.757, 17.078], ["Ta", 2.209, 3.715, 17.024], ["Ta", -0.795, 3.746, 17.023], ["Ta", -2.392, 6.443, 17.093], ["Ta", 3.764, 6.397, 17.094], ["Ta", 0.703, 6.415, 17.084], ["Ta", 3.79, 1.083, 17.091], ["Ta", 0.688, 1.131, 17.025], ["Ta", 6.835, 1.085, 17.087], ["N", 5.308, 5.536, 16.031], ["N", 2.19, 5.461, 18.363], ["N", -0.801, 5.472, 18.356], ["N", 2.206, 0.255, 18.347], ["N", 8.413, 0.238, 18.338], ["N", 5.311, 0.196, 16.052], ["N", 3.755, 2.864, 18.321], ["N", 0.698, 2.889, 18.28], ["N", 6.886, 2.86, 18.331], ["Ta", -2.515, 4.724, 19.445], ["Ta", 3.912, 4.719, 19.437], ["Ta", 0.696, 4.545, 19.737], ["Ta", -0.714, 7.363, 19.458], ["Ta", -3.913, 7.169, 19.488], ["Ta", 2.107, 7.364, 19.463], ["Ta", 5.313, 1.853, 19.536], ["Ta", 2.179, 2.056, 19.619], ["Ta", -0.778, 2.052, 19.612], ["N", -2.264, 6.393, 20.816], ["N", 3.659, 6.402, 20.8], ["N", 0.71, 6.457, 20.875], ["N", 3.639, 1.041, 20.844], ["N", 0.712, 1.025, 20.816], ["N", 6.981, 1.032, 20.85], ["N", 5.317, 3.756, 20.832], ["N", 2.474, 3.74, 20.856], ["N", -1.08, 3.741, 20.847], ["Ta", -0.74, 5.397, 22.119], ["Ta", 5.295, 5.638, 22.14], ["Ta", 2.186, 5.403, 22.133], ["Ta", 5.303, 0.332, 22.124], ["Ta", 2.102, 0.067, 22.19], ["Ta", 8.538, 0.076, 22.181], ["Ta", 6.71, 2.732, 22.181], ["Ta", 3.93, 2.74, 22.181], ["Ta", 0.698, 2.946, 22.01], ["N", -0.818, 7.251, 23.389], ["N", -3.904, 7.229, 23.67], ["N", 2.227, 7.263, 23.286], ["N", 5.322, 1.919, 23.661], ["N", 2.217, 1.955, 23.273], ["N", -0.819, 1.942, 23.379], ["N", -2.381, 4.592, 23.306], ["N", 3.803, 4.582, 23.429], ["N", 0.706, 4.591, 23.535], ["Ta", 0.751, 6.406, 24.754], ["Ta", -2.332, 6.305, 24.775], ["Ta", 3.715, 6.366, 24.776], ["Ta", 6.884, 0.984, 24.755], ["Ta", 3.718, 1.054, 24.748], ["Ta", 0.746, 1.079, 24.749], ["Ta", -0.867, 3.726, 24.741], ["Ta", 5.369, 3.754, 24.773], ["Ta", 2.25, 3.657, 24.738], ["Ru", 2.216, 4.708, 26.948], ["Ru", 4.457, 3.194, 26.975], ["Ru", 6.833, 2.042, 26.975], ["Ru", -0.154, 0.535, 26.964], ["Ru", -2.394, 7.369, 26.967], ["Ru", -0.154, 5.859, 26.971], ["Ru", 0.038, 3.227, 26.968], ["Ru", 2.235, 1.935, 26.969], ["Ru", 4.643, 0.565, 26.983], ["Ru", 2.236, 7.256, 26.987], ["Ru", 4.648, 5.886, 26.977], ["Ru", -2.363, 4.59, 26.979], ["Ru", 0.698, 4.598, 29.156], ["Ru", 2.984, 3.283, 29.169], ["Ru", 5.315, 1.936, 29.157], ["Ru", 7.595, 0.614, 29.182], ["Ru", -3.913, 7.256, 29.164], ["Ru", -1.629, 5.944, 29.185], ["Ru", -1.578, 3.272, 29.181], ["Ru", 0.697, 1.902, 29.172], ["Ru", 3.03, 0.613, 29.177], ["Ru", 0.695, 7.233, 29.181], ["Ru", 3.026, 5.936, 29.176], ["Ru", 5.309, 4.569, 29.185], ["Ru", 2.227, 4.596, 31.282], ["Ru", 4.531, 3.263, 31.294], ["Ru", 6.855, 1.94, 31.308], ["Ru", -0.07, 0.593, 31.3], ["Ru", -2.376, 7.27, 31.302], ["Ru", -0.081, 5.923, 31.304], ["Ru", -0.053, 3.256, 31.288], ["Ru", 2.238, 1.938, 31.263], ["Ru", 4.547, 0.614, 31.3], ["Ru", 2.229, 7.253, 31.297], ["Ru", 4.541, 5.919, 31.307], ["Ru", -2.372, 4.594, 31.292], ["Ru", 0.666, 4.593, 33.394], ["Ru", 2.999, 3.278, 33.384], ["Ru", 5.342, 1.977, 33.385], ["Ru", 7.635, 0.568, 33.365], ["Ru", -3.91, 7.221, 33.4], ["Ru", -1.621, 5.935, 33.396], ["Ru", -1.579, 3.262, 33.385], ["Ru", 0.726, 1.909, 33.382], ["Ru", 3.011, 0.631, 33.386], ["Ru", 0.668, 7.284, 33.367], ["Ru", 2.957, 5.911, 33.377], ["Ru", 5.324, 4.599, 33.394], ["Cu", -1.413, 7.48, 35.644], ["Cu", 2.44, 2.037, 35.615], ["Cu", 1.869, 4.518, 35.633], ["Cu", 1.177, 6.893, 35.752], ["Cu", 4.857, 1.295, 35.716], ["Cu", 4.225, 3.879, 35.634], ["Cu", 3.659, 6.479, 35.697], ["Cu", 7.348, 0.927, 35.784], ["Cu", 6.583, 3.3, 35.661], ["Cu", -3.188, 5.778, 35.614], ["Cu", 0.668, 0.355, 35.66], ["Cu", -0.092, 2.753, 35.639], ["Cu", -0.686, 5.098, 35.639], ["Cu", -0.37, 6.555, 37.722], ["Cu", 3.479, 1.007, 37.728], ["Cu", 2.83, 3.47, 37.709], ["Cu", 2.167, 5.928, 37.753], ["Cu", 5.993, 0.404, 37.782], ["Cu", 5.282, 2.846, 37.72], ["Cu", 4.616, 5.313, 37.7], ["Cu", 3.885, 7.825, 37.753], ["Cu", 7.777, 2.316, 37.749], ["Cu", -2.141, 4.734, 37.689], ["Cu", -2.883, 7.185, 37.689], ["Cu", 1.027, 1.687, 37.716], ["Cu", 0.366, 4.132, 37.705], ["Cu", 0.696, 5.549, 39.772], ["Cu", 4.574, 0.011, 39.783], ["Cu", 3.877, 2.459, 39.771], ["Cu", 3.187, 4.912, 39.776], ["Cu", 2.466, 7.381, 39.789], ["Cu", 6.365, 1.86, 39.782], ["Cu", 5.663, 4.305, 39.76], ["Cu", 4.942, 6.761, 39.766], ["Cu", -0.378, 1.254, 39.781], ["Cu", -1.076, 3.721, 39.77], ["Cu", -1.803, 6.162, 39.759], ["Cu", 2.086, 0.626, 39.768], ["Cu", 1.401, 3.092, 39.769]]}}}, "run_times": ["r²SCAN relaxation of a bulk crystal, in our DFT code, 3 runs (1 to 2 atoms): 4 to 8 s each on 8 vCPUs (AMD EPYC).", "r²SCAN relaxation of the bulk crystals on their common plane lattice, in our DFT code (2 atoms): 32 s on 16 vCPUs (AMD EPYC).", "search for the stack's forms with the learned potentials PET-MAD-XS and PET-MAD, 6 runs (241 atoms): 1,429 to 3,132 s each on 16 vCPUs (AMD EPYC, Intel Xeon).", "r²SCAN relaxation of the stack, in our DFT code, 6 runs (239 to 241 atoms): 69 to 127 s each on one H100.", "r²SCAN relaxation of the stack, in our DFT code, 4 runs (238 to 240 atoms): 69 to 117 s each on one H200.", "r²SCAN single point of a strained bulk crystal, in our DFT code (1 atoms): 20 s on 16 vCPUs (AMD EPYC).", "r²SCAN single point, in our DFT code, 8 runs (65 to 241 atoms): 45 to 295 s each on one H200.", "r²SCAN relaxation of one of the parted halves, in our DFT code, 6 runs (65 to 176 atoms): 11 to 64 s each on one H200.", "PBEsol relaxation of a bulk crystal, in our DFT code (1 atoms): 6 s on 8 vCPUs (AMD EPYC).", "PBEsol single point, in our DFT code, 2 runs (65 atoms): 759 to 863 s each on 16 vCPUs (AMD EPYC).", "RPBE relaxation of a bulk crystal, in our DFT code (1 atoms): 6 s on 8 vCPUs (AMD EPYC).", "RPBE single point, in our DFT code, in which at least one calculation stopped for want of memory, 2 runs: 816 to 989 s each on 16 vCPUs (AMD EPYC).", "RPBE single point, in our DFT code, 7 runs (65 to 241 atoms): 22 to 119 s each on one H200.", "PBEsol single point, in our DFT code, 5 runs (113 to 241 atoms): 45 to 118 s each on one H200.", "r²SCAN transmission in our DFT code, 2 runs (371 atoms): 211 s each on one H200.", "PBEsol transmission in our DFT code (371 atoms): 200 s on one H200.", "LAK transmission in our DFT code (371 atoms): 355 s on one H200.", "search for forms with N moved into an interface with the learned potentials PET-MAD-XS and PET-MAD (241 atoms): 781 s on 16 vCPUs (Intel Xeon).", "r²SCAN single point, in our DFT code, 2 runs (176 to 241 atoms): 236 to 321 s each on one H100.", "PBEsol single point, in our DFT code, 2 runs (176 to 241 atoms): 84 to 129 s each on one H100.", "RPBE single point, in our DFT code, 2 runs (176 to 241 atoms): 111 to 126 s each on one H100.", "r²SCAN relaxation of one of the parted halves, in our DFT code (176 atoms): 54 s on one H100.", "r²SCAN transmission in our DFT code (371 atoms): 237 s on one H100.", "PBEsol transmission in our DFT code (371 atoms): 197 s on one H100.", "LAK transmission in our DFT code (371 atoms): 289 s on one H100."]}